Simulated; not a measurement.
{"formula": "Lu3BC3", "space_group": "Cmcm", "property": "Seebeck coefficient against doping and temperature", "of": {"carriers": "holes"}, "method": {"name": "Boltzmann equation at a constant relaxation time, on HSE06's bands with spin–orbit coupling, as our own script fitted them to its levels and r²SCAN's", "program": "The DFT code and BoltzTraP2 26.3.1", "known_error": "In our tests on five undoped semimetals at 300 K, it had the wrong sign in two, and missed the measured coefficients by 8 to 79 μV/K, while it gave another, Fe₂VAl, a false gap of about 1 eV. In later tests with the DFT code on ScAs and WSi₂, whose bands overlap by over 1 eV, it had the right signs, and missed their small coefficients by up to 7 μV/K. Our only test on a doped crystal whose bands overlap by over 0.1 eV in r²SCAN was Cu₃SbSe₄, which is really a semiconductor, and there it missed measured coefficients by up to 370 μV/K."}, "notes": ["Each mass is that of one parabolic band with as many holes and the same conductivity or Seebeck coefficient. Those are of the holes alone, and count the undoped crystal's own among them.", "The values without an axis are for grains of all orientations side by side.", "While one sign of carrier conducts, the coefficient depends on how the relaxation time changes with energy, and not on its length. The second set of values has scattering in proportion to the density of states, which in doped crystals missed measurements by more, nearly always falling short, and sometimes had the wrong sign. Among undoped semimetals it had the measured sign in CoSi, NbP, NbAs, TaAs and ScAs, but on r²SCAN's bands not in Fe₂VAl.", "Doping only moves the Fermi level in the static crystal's bands, which is crude at 10²¹ per cm³. Phonon drag and polarons are left out, and whether the crystal can be so doped or so heated isn't calculated."], "caution": "Some of these results are doubtful; see the notes after them.", "structure": {"cell": {"a": 4.957, "b": 4.982, "c": 15.668}, "sites": [["Lu", "4c", 0, 0.0791, 0.25], ["Lu", "8f", 0, 0.4257, 0.6046], ["B", "4a", 0, 0, 0], ["C", "4c", 0, 0.5852, 0.25], ["C", "8f", 0, 0.0838, 0.0888]], "relaxed_in": "r²SCAN", "starting_structure": "a calculated one from the Materials Project"}, "values": {"net_doping_per_cm3": [1e+18, 1e+19, 1e+20, 1e+21], "seebeck_coefficient_microvolt_per_K": {"300 K": [9, 10, 9, 2], "600 K": [7, 7, 8, 10], "900 K": [2, 2, 4, 20]}, "seebeck_coefficient_with_scattering_by_density_of_states_microvolt_per_K": {"300 K": [28, 28, 27, -5], "600 K": [30, 30, 31, 4], "900 K": [28, 28, 28, 13]}, "seebeck_coefficient_by_axis_microvolt_per_K": {"a": {"300 K": [32, 32, 28, 5], "600 K": [43, 43, 40, 17], "900 K": [47, 47, 46, 33]}, "b": {"300 K": [29, 29, 27, 7], "600 K": [40, 40, 39, 20], "900 K": [43, 44, 44, 34]}, "c": {"300 K": [-38, -38, -39, -53], "600 K": [-71, -71, -73, -91], "900 K": [-96, -96, -99, -119]}}, "conductivity_over_relaxation_time_1e18_per_ohm_m_s": {"300 K": [59, 60, 61, 69], "600 K": [61, 61, 62, 70], "900 K": [64, 64, 64, 72]}, "conductivity_over_relaxation_time_by_axis_1e18_per_ohm_m_s": {"a": {"300 K": [65, 65, 71, 99], "600 K": [67, 67, 71, 100], "900 K": [69, 69, 72, 100]}, "b": {"300 K": [58, 58, 62, 95], "600 K": [60, 60, 64, 94], "900 K": [63, 64, 66, 95]}, "c": {"300 K": [56, 55, 50, 13], "600 K": [57, 56, 52, 16], "900 K": [59, 59, 54, 20]}}, "undoped_seebeck_coefficient_microvolt_per_K": {"300 K": 9, "600 K": 7, "900 K": 2}, "undoped_seebeck_coefficient_with_scattering_by_density_of_states_microvolt_per_K": {"300 K": 28, "600 K": 30, "900 K": 28}, "undoped_seebeck_coefficient_by_axis_microvolt_per_K": {"a": {"300 K": 32, "600 K": 43, "900 K": 47}, "b": {"300 K": 29, "600 K": 40, "900 K": 43}, "c": {"300 K": -37, "600 K": -71, "900 K": -96}}, "undoped_conductivity_over_relaxation_time_1e18_per_ohm_m_s": {"300 K": 59, "600 K": 61, "900 K": 64}, "undoped_conductivity_over_relaxation_time_by_axis_1e18_per_ohm_m_s": {"a": {"300 K": 65, "600 K": 66, "900 K": 69}, "b": {"300 K": 57, "600 K": 60, "900 K": 63}, "c": {"300 K": 56, "600 K": 57, "900 K": 59}}, "undoped_carriers_of_each_sign_per_cm3": {"300 K": 4.5e+20, "600 K": 4.6e+20, "900 K": 5e+20}, "fermi_level_below_the_valence_band_top_eV": {"300 K": [0.29, 0.29, 0.31, 0.52], "600 K": [0.29, 0.3, 0.31, 0.52], "900 K": [0.3, 0.3, 0.32, 0.52]}, "conductivity_mass_in_electron_masses": {"300 K": [0.39, 0.39, 0.37, 0.46], "600 K": [0.39, 0.39, 0.38, 0.47], "900 K": [0.4, 0.4, 0.4, 0.48]}, "seebeck_mass_in_electron_masses": {"300 K": [1.0, 1.0, 0.9, 0.27], "600 K": [0.77, 0.76, 0.73, 0.41], "900 K": [0.66, 0.65, 0.64, 0.51]}, "highest_power_factor_over_relaxation_time_1e10_W_per_m_K2_s": {"300 K": 0.55, "600 K": 0.68, "900 K": 2.7}, "doping_at_that_power_factor_per_cm3": {"300 K": 3e+19, "600 K": 1e+21, "900 K": 1e+21}, "seebeck_coefficient_at_that_power_factor_microvolt_per_K": {"300 K": 10, "600 K": 10, "900 K": 20}, "overlap_of_these_bands_eV": 0.63}, "ground_state": {"method": "r²SCAN", "program": "dft", "energy_above_hull_meV_per_atom": 0, "magnetic_order": "none"}, "notes_on_the_results": {"notes": ["The bands are r²SCAN's, corrected by a fit to HSE06's own levels at 67 k-points. Near the edges the fit misses a point that is left out of it by about 25 meV, on average.", "The bands have an overlap of 0.63 eV, against an overlap of 0.74 eV in r²SCAN with spin–orbit coupling. A narrow gap or an overlap can change much with the method, and these results with it.", "Within 0.3 eV of their top, the valence bands have maxima at a point near k = (0.04, 0, 0.04) (2 valleys). Here k is in the reciprocal axes of the conventional cell. Near the valence band's top the fit misses one of HSE06's own levels by 63 meV, so a valley there may be only the fit's, and the holes' masses and coefficients may be well off. Valleys with a barrier of under 15 meV between them count as one.", "BoltzTraP2 interpolated the bands from 729 k-points that symmetry leaves distinct, and misses further points in and around the overlap by about 2 meV.", "If the real crystal has a gap, even HSE06 may leave it too narrow or closed, since the structure was relaxed without one, which can move the bonds that set it.", "The undoped crystal's own electrons and holes change the coefficient by 10 μV/K or more up to 10²⁰ per cm³ at 300 K, up to 10²¹ at 600 K and up to 10²¹ at 900 K, and the second set's often at heavier doping and lower temperature too. Those values hang on the overlap, and on giving electrons and holes the same relaxation time.", "The undoped values hang on the overlap, and the coefficient above all on the assumption that electrons and holes have the same relaxation time.", "The highest power factor is sought among the dopings of 10¹⁷ to 10²¹ per cm³ that give the coefficient the carriers' own sign, and leave the Fermi level within 0.5 eV of the overlap. At 600 and 900 K it is still rising at one of those limits. At 300, 600 and 900 K its coefficient is under 100 μV/K in size, so the carriers' own conduction of heat would leave a poor thermoelectric."]}, "run_times": {"this_property": ["r²SCAN+SOC single point with band energies, 15 runs (14 atoms, 288 k-points): from 35 s (bands at 71 k-points) to 1.8 min (bands at 86 k-points) on 16 vCPUs, summing to 19 min.", "Gaussian-process model of a hybrid's correction to the bands, 5 runs: 1 to 2 s each on 4 vCPUs (AMD EPYC), summing to 9 s.", "HSE06+SOC single point with band energies, 8 runs (14 atoms, 32 k-points, light settings): from 49 s (bands at 9 k-points) to 2.1 min (bands at 6 k-points) on 32 vCPUs, summing to 14 min.", "BoltzTraP2, band interpolation and Boltzmann transport (14 atoms, 13 bands, 729 irreducible k-points): 25 s on 4 vCPUs (AMD EPYC).", "BoltzTraP2, band interpolation and search for valleys (14 atoms, 13 bands, 729 irreducible k-points): 21 s on 4 vCPUs (AMD EPYC).", "Together these used 12 vCPU-hours."]}}